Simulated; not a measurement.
{"formula": "Ni2Pd4Zn", "space_group": "C2/m", "property": "plasma frequency and Fermi velocity", "method": {"name": "r²SCAN", "program": "The DFT code and BoltzTraP2 26.3.1", "known_error": "In our tests on 28 metals, its plasma frequencies missed the measured ones by 13% in the median and were mostly too high, most of all in the magnets Fe and FeSn, at 1.7 and 2.6 times the measured."}, "notes": ["BoltzTraP2 interpolated the bands from 4531 irreducible k-points. The sums over the Fermi surface are at 300 K, without spin–orbit coupling. The plasma frequency is Drude's, unscreened. All electrons are taken to have one mean free path λ, which isn't calculated. Correlations that make electrons heavier are left out.", "These are the figures of the magnetic order that is given, and can change much with that order.", "The remaining notes are on the crystal's structure and ground state.", "r²SCAN can give a metal moments that are too large, or that the real one lacks, and can choose the wrong order."], "structure": {"cell": {"a": 8.703, "b": 3.606, "c": 6.125, "beta": 98.36}, "sites": [["Ni", "4i", 0.1466, 0, 0.4354], ["Pd", "4i", 0.295, 0, 0.8495], ["Pd", "4i", 0.4273, 0, 0.2953], ["Zn", "2a", 0, 0, 0]], "relaxed_in": "r²SCAN", "starting_structure": "a calculated one from the Alexandria database"}, "values": {"plasma_frequency_eV": 4.47, "rms_fermi_velocity_1e5_m_per_s": 3.57, "resistivity_times_mean_free_path_1e-16_ohm_m2": 12.0, "lowest_plasma_frequency_eV": 4.22, "highest_plasma_frequency_eV": 4.9, "resistivity_times_mean_free_path_along_best_axis_1e-16_ohm_m2": 10.7, "resistivity_times_mean_free_path_along_worst_axis_1e-16_ohm_m2": 13.4, "spin_polarisation_of_current_percent": 49}, "ground_state": {"method": "r²SCAN", "program": "dft", "energy_above_hull_meV_per_atom": 75, "magnetic_order": "ferromagnetic"}, "notes_on_the_results": {"notes": ["The plasma frequency is 4.90 eV along a, 4.26 along b and 4.22 normal to the ab plane, with a root mean square of 4.47.", "The resistivity times λ is 10.7 × 10⁻¹⁶ Ω m² at 5° from a, 12.2 along b and 13.4 at 5° from the normal to the ab plane, with a harmonic mean of 12.0.", "The mean plasma frequency is 3.86 eV for the majority spin and 2.26 eV for the minority spin, which add in squares. In these sums the two spins have 0.13 and 0.69 states per eV and atom, with root-mean-square velocities of 7.73 and 1.97 × 10⁵ m/s. With one relaxation time, the current's spin polarisation is 49%, in favour of the majority spin."]}, "run_times": {"this_property": ["r²SCAN single point with band energies, 17 runs (7 atoms, 960 k-points, spin-polarised): from 26 s (bands at 218 k-points) to 46 s (bands at 320 k-points) on 16 vCPUs (AMD EPYC), summing to 9.1 min.", "BoltzTraP2, band interpolation and Boltzmann transport, 3 runs (7 atoms): from 27 s (14 bands, 218 irreducible k-points) to 51 s (15 bands, 1,640 irreducible k-points) on 4 vCPUs (AMD EPYC), summing to 1.8 min.", "BoltzTraP2, band interpolation and Boltzmann transport (7 atoms, 15 bands, 4,531 irreducible k-points): 63 s on 32 vCPUs (AMD EPYC).", "Together these used 3.1 vCPU-hours."]}}